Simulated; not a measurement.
{"fragment": "Al(CH3)3", "formula": "AlC3H9", "covered_by": "Cl*, 6 in the cell, or 5.3 a nm²", "face": "Mo(110)", "about": "Part of a network of reactions for the thermal atomic layer deposition of Mo on itself. The slab was cut from the crystal at rev-vdW-DF2's lattice (a = 3.149 Å), and is 6.7 Å thick, with its lowest 50% of atoms held. In rev-vdW-DF2's tests of this slab with Cl, CO and an adatom, a finer k-mesh than the energies' moved an energy of adsorption by up to 0.03 eV (1.5%), a wider cell (where the site was the same) by 0.02 eV (0.8%), and more held layers by 0.02 eV (0.9%), where the percentages are of those energies' mean size. ", "method": "Plane-wave PAW DFT in our DFT code. rev-vdW-DF2 made the structures and vibrations, from starts that learned potentials proposed, and r²SCAN+rVV10, optB88-vdW and RPBE are single points on those structures. optB88-vdW is close kin to rev-vdW-DF2, so their agreement shows little. RPBE has no dispersion, so it binds large fragments too weakly, to the slab and to each other. A star marks what is adsorbed. Energies are electronic, with no zero-point energy unless they say so. PET-MAD ran with D3 dispersion. The slab is Mo64, with its lowest 32 atoms held, in a cell of 1.12 nm² by 25 Å, with a dipole correction. Its k-mesh is 2×2 shifted for structures and 3×3 for energies, which are extrapolated from a Gaussian smearing of 0.2 eV. Each energy had a search for lower electronic states. rev-vdW-DF2's also tested for a magnet, and the other methods have spin only where it found one. In a bond or a structure the slab's atoms are marked (s) and the layer's (l), and z is from the slab's highest atom under the layer alone. Atoms count as bonded within 1.22 times the sum of their covalent radii plus 0.1 Å, and hollows of different stacking aren't told apart. Wavenumbers are with the slab held still, so by the reduced mass the stretch of a bond to one of its atoms is too low, by up to about half where that atom is much the lighter. The layer is held still too, so the stretch of a heavy atom's bond to one of its light atoms can be several times too low. The layer's copies are spectators, and whatever the equation names is added to them. Every structure has that same count, which stay whole on the slab but are arranged anew, and its energy is taken against the layer alone, as its own search arranged it, which needn't be the lowest way. What is added can squeeze the spectators into the rest of a small cell, which can cost more than on a wide face at this coverage. Only a metal atom that is added, bare or in a complex, may bond to spectators, and not if one of its ligands is their like. Any other bond to one counts as another species, and so as another step. Whether such a layer would form, or last at a process's temperature, isn't tested here.", "the_layer_alone_in_rev-vdW-DF2": {"copies_by_their_bonds": {"Cl to 3 Mo": 6}}, "known_errors": ["Against 9 binding energies of H, O and small molecules on Ru, Rh and Ir, derived from measurements, the mean absolute error was 0.33 eV (29% of the mean size) in rev-vdW-DF2, 0.49 (43%) in r²SCAN+rVV10, 0.33 (29%) in optB88-vdW and 0.29 (25%) in RPBE. In rev-vdW-DF2, all of them were too strong. RPBE's error is mostly that of NH₃ and two alkanes, which it binds too weakly or not at all. In rev-vdW-DF2, 7 differences between them of over 0.2 eV (0.61 on average) were 25% off, and 100% had the right sign. So rev-vdW-DF2 missed our pass mark (0.2 eV and 25%, with differences under 50% off and 85% right in sign). Trends between faces are barely tested. No measured case had a halogen, a precursor or a large ligand, or was on Mo or a compound.", "In all 26 whole reactions that were checked against tabulated enthalpies (of metal halides, carbonyls and RuO₄), all four methods put the way from the gaseous precursor to the film too far uphill, by a mean 1.6 to 1.9 eV a molecule (47% to 57% of the mean size). Their spread doesn't show this error, and how it's shared among the steps is unknown.", "That check is of clean faces. Among spectators only two values were checked, water's binding among O on Ru and CO's barrier to burning among O on Rh (with 0.44 of a layer, against the measured 0.5), and the mean absolute error was 0.18 eV (20% of the mean size) in rev-vdW-DF2, 0.33 (37%) in r²SCAN+rVV10, 0.18 (21%) in optB88-vdW and 0.27 (30%) in RPBE. These are too few for a pass.", "A lower arrangement may exist. A fragment that is no step's reactant has seldom had such a start.", "Of 161 random states and tops on covered faces, a search twice as long from another seed found one lower by over 0.1 eV for 29 (18%), by 1.12 eV at most, and only a higher one for 25. It found one for 1 of the 2 that had none.", "In 14 random cases with no spin in the narrower cells, VASP's r²SCAN+rVV10 gave the saddles' heights over their two ends within 0.008 eV of this program's on average (1.0% of their mean size), and 0.04 eV at worst."], "search": "The learned potential PET-MAD relaxed 56 starts, and then 32 changes to the lowest. The starts brought the free molecule down onto the layer or into a hole in it, or took its poses from the clean face, so a lower form may lie behind a barrier. Some were set aside, as it broke up (1 start). Another learned potential relaxed the lowest again. DFT relaxed 6 of the proposed structures.", "reaction": "Al(CH3)3(g) → Al(CH3)3*", "its_energy_eV": {"covered": {"rev-vdW-DF2": -1.17, "r²SCAN+rVV10": -1.5, "signs": "differ, but only by RPBE's"}, "clean": {"rev-vdW-DF2": -1.86, "r²SCAN+rVV10": -2.17, "optB88-vdW": -1.77, "RPBE": -0.57}}, "rise_from_the_clean_face_eV": {"rev-vdW-DF2": 0.68, "r²SCAN+rVV10": 0.67, "optB88-vdW": 0.67, "signs": "agree"}, "entrance": "PET-MAD pressed the molecule through the layer onto the slab and lifted it off in several ways, and DFT relaxed only the highest point of the lowest one or two, with the height of its centre held and springs that keep its bonds from stretching far, which can raise it. A point whose layer then moved by over 0.8 Å is passed over, so the easiest way in may be lower. It lay 4.4 Å from the slab, and at -0.20 eV against the free molecule in rev-vdW-DF2. So no clear barrier over the gas was seen, but the potential may hide one further in.", "in_rev-vdW-DF2": {"bonded": "Al to 3 Mo; C to 1 Mo (×3)", "bonded_on_the_clean_face": "Al to 3 Mo; C to 1 Mo (×3)", "bonds_to_the_slab_Å": {"Al1–Mo(s)": [2.69, 2.71, 2.74], "C2–Mo(s)": [2.58], "C6–Mo(s)": [2.65], "C10–Mo(s)": [2.68]}, "own_bonds_Å": {"Al1–C2": 2.02, "Al1–C6": 2.0, "Al1–C10": 1.99}, "bader_charge_e": "not given, as its basins were doubtful", "work_function_eV": {"the_layer_alone": 4.61, "with_it": 4.22}, "wavenumbers_cm-1": "130 137 150 163 182 188 197 202 219 247 283 290 474 485 496 571 601 607 642 657 661 1191 1199 1208 1311 1325 1326 1372 1374 1383 2672 2695 2780 2936 2937 2939 3005 3007 3009", "to_the_nearest_spectators_Å": ["H13–Cl(l) 2.51", "H5–Cl(l) 2.87", "H9–Cl(l) 2.92"], "structure_Å": "Al1 0.00 0.00 2.09; C2 -1.56 1.20 2.54; H3 -2.34 1.67 1.87; H4 -1.14 2.05 3.09; H5 -2.18 0.58 3.21; C6 -0.25 -1.92 2.59; H7 -1.11 -1.96 3.27; H8 0.67 -2.21 3.13; H9 -0.43 -2.79 1.90; C10 1.72 0.86 2.63; H11 1.44 1.64 3.35; H12 2.35 0.10 3.11; H13 2.41 1.39 1.93; Mo(s) 1.43 0.96 -0.04; Mo(s) -1.34 1.01 -0.02; Mo(s) -0.43 -1.64 -0.03; Cl(l) 4.62 2.58 1.88; Cl(l) -4.48 -0.48 1.86; Cl(l) -3.28 -3.44 1.88"}, "doubts": ["Some of these results are doubtful; see the notes after them."], "notes_on_the_results": {"doubts": ["In rev-vdW-DF2 1 of 6 starts of Al(CH3)3* didn't stay as they were. The lowest of those became Al(CH3)2* + CH3*, 0.18 eV below the given state, which may be short-lived.", "In rev-vdW-DF2 3 of 5 starts of Al(CH3)3* on the clean face didn't stay as they were. The lowest of those became Al(CH3)* + 2 CH3*, 1.31 eV below the given state, which may be short-lived."]}, "run_times": ["a search for a fragment's layers with the learned potential PET-MAD (80 atoms): 1,005 s on 16 vCPUs (AMD EPYC).", "anneals by molecular dynamics, and relaxations with a learned potential, and not DFT (70 atoms): 75 s on one shared H100.", "relaxations with a learned potential, and not DFT, 2 runs (70 to 83 atoms): 1 s each on one shared H100.", "rev-vdW-DF2 relaxation of a slab in our DFT code, 10 runs (70 to 83 atoms): 36 to 522 s each on 16 vCPUs (AMD EPYC, Intel Xeon).", "rev-vdW-DF2 single point on a slab in our DFT code, with a search for lower electronic states, 7 runs (70 to 83 atoms): 19 to 1,094 s each on 16 vCPUs (AMD EPYC, Intel Xeon).", "a search for a fragment's poses with the learned potential PET-MAD (77 atoms): 574 s on 16 vCPUs (AMD EPYC).", "a search for a fragment's poses among spectators with the learned potential PET-MAD (83 atoms): 503 s on 16 vCPUs (AMD EPYC).", "r²SCAN+rVV10 single point on a slab in our DFT code, with a search for lower electronic states, 4 runs (70 to 83 atoms): 121 to 231 s each on 16 vCPUs (AMD EPYC).", "optB88-vdW single point on a slab in our DFT code, with a search for lower electronic states, 4 runs (70 to 83 atoms): 42 to 78 s each on 16 vCPUs (AMD EPYC).", "RPBE single point on a slab in our DFT code, with a search for lower electronic states, 4 runs (70 to 83 atoms): 31 to 66 s each on 16 vCPUs (AMD EPYC).", "rev-vdW-DF2 force constants of an adsorbate by finite differences in our DFT code, 3 runs (83 atoms): 498 to 805 s each on 16 vCPUs (AMD EPYC, Intel Xeon).", "rev-vdW-DF2 relaxation with a molecule's height held in our DFT code, with the learned potential PET-MAD choosing the steps, 2 runs (83 atoms): 104 to 261 s each on 16 vCPUs (AMD EPYC, Intel Xeon)."]}